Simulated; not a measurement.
{"formula": "Ti6CTe", "space_group": "R-3m", "property": "Bader charges", "method": {"name": "r²SCAN, with Bader's analysis of the density", "program": "our DFT code", "known_error": "In our tests on over 100 crystals, our DFT code's and VASP's mean charges of an element differed by 0.01 e in the median, and by about 0.3 e at most, in perchlorates, where our DFT code's match a calculation with all the electrons."}, "notes": ["A Bader charge is not an oxidation state: in a salt it's usually smaller, and in an alloy it also counts how the atoms share the space.", "Our own script averages the atoms' charges, and gives any maximum of the density on a bond between two like atoms of a non-metal or metalloid to those atoms.", "Electrons between the atoms, as in an electride, count as an atom's unless the density has a maximum there.", "The values leave out spin–orbit coupling."], "structure": {"cell": {"a": 8.041, "c": 7.017}, "sites": [["Ti", "18h", 0.1279, 0.8721, 0.1493], ["C", "3a", 0, 0, 0], ["Te", "3b", 0, 0, 0.5]], "relaxed_in": "r²SCAN", "starting_structure": "a calculated one from the Alexandria database"}, "values": {"mean_charges_e": {"Ti": 0.66, "C": -2.39, "Te": -1.55}, "mean_basin_volumes_Å3": {"Ti": 14.7, "C": 14.3, "Te": 28.6}}, "ground_state": {"method": "r²SCAN", "program": "our DFT code", "energy_above_hull_meV_per_atom": 90, "magnetic_order": "none"}, "run_times": {"this_property": ["Our DFT code, r²SCAN single point with Bader charges (8 atoms, 800 k-points): 30 s on 4 vCPUs (AMD EPYC)."]}}